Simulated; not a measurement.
{"formula": "MgIn2IrO6", "space_group": "R3", "property": "Bader charges", "method": {"name": "r²SCAN, with Bader's analysis of the density", "program": "our DFT code", "known_error": "In our tests on over 100 crystals, our DFT code's and VASP's mean charges of an element differed by 0.01 e in the median, and by about 0.3 e at most, in perchlorates, where our DFT code's match a calculation with all the electrons."}, "notes": ["Sites are numbered by element in the order of the structure's list, and are given only where an element's atoms differ by 0.05 e or more.", "A Bader charge is not an oxidation state: in a salt it's usually smaller, and in an alloy it also counts how the atoms share the space.", "Our own script averages the atoms' charges, and gives any maximum of the density on a bond between two like atoms of a non-metal or metalloid to those atoms.", "The values leave out spin–orbit coupling.", "The remaining notes are on the crystal's structure and ground state.", "The ground state's two gaps alone don't show whether spin–orbit coupling has inverted the bands.", "The magnetic orders were compared without spin–orbit coupling, which is strong on Ir, and can change which is lowest.", "r²SCAN can choose the wrong magnetic order, or give one to a crystal that really has none."], "caution": "The crystal's structure or ground state is in some doubt; see the notes after the results.", "structure": {"cell": {"a": 5.352, "c": 14.024}, "sites": [["Mg", "3a", 0, 0, 0], ["In", "3a", 0, 0, 0.2147], ["In", "3a", 0, 0, 0.7204], ["Ir", "3a", 0, 0, 0.5092], ["O", "9b", 0.0124, 0.3804, 0.7693], ["O", "9b", 0.0233, 0.7189, 0.6002]], "relaxed_in": "r²SCAN", "starting_structure": "a calculated one from the Alexandria database"}, "values": {"mean_charges_e": {"Mg": 1.76, "In": 1.94, "Ir": 1.76, "O": -1.23}, "charges_of_unlike_sites_e": {"O1": -1.22, "O2": -1.25}, "mean_basin_volumes_Å3": {"Mg": 4.7, "In": 12.1, "Ir": 12.2, "O": 12.5}}, "ground_state": {"method": "r²SCAN", "program": "our DFT code", "energy_above_hull_meV_per_atom": 98, "magnetic_order": "antiferromagnetic"}, "notes_on_the_results": {"notes": ["The remaining notes are on the crystal's structure and ground state.", "A distortion to a lower symmetry strains the crystal by up to 1.0% and shifts atoms by up to 0.03 Å, which is averaged out in the structure that is given.", "Without a U, the gap in r²SCAN of a compound with moments on an open d shell can be several times too narrow."]}, "run_times": {"this_property": ["Our DFT code, r²SCAN single point with Bader charges (20 atoms, 168 k-points, spin-polarised): 53 s on 16 vCPUs (AMD EPYC)."]}}